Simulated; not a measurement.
{"formula": "C4H7N2O3PZn", "space_group": "P2_12_12_1", "property": "effective masses", "method": {"name": "r²SCAN+rVV10 without spin–orbit coupling or phonons, as the bare bands' conductivity masses, averaged over each edge's carriers at 300 K", "program": "The DFT code and BoltzTraP2 26.3.1"}, "notes": ["A carrier's mass is the harmonic mean over directions.", "The distance to the next band is the least at one k-point, among the states within 0.1 eV of the edge.", "Values are capped at 50 mₑ. A heavier mass is only rough, and the interpolation's noise can make it far too light.", "Coordinates of k are in the reciprocal axes of the conventional cell.", "The remaining notes are on the crystal's structure and ground state.", "The gap in r²SCAN+rVV10 is typically 20 to 30% too narrow, by our tests."], "caution": "Some of these results are doubtful; see the notes after them.", "structure": {"cell": {"a": 5.16, "b": 9.601, "c": 14.246}, "sites": [["Zn", "4a", 0.0404, 0.1113, 0.0781], ["C", "4a", 0.0056, 0.8148, 0.147], ["C", "4a", 0.0435, 0.5602, 0.1783], ["C", "4a", 0.1346, 0.1462, 0.5734], ["C", "4a", 0.1396, 0.285, 0.5946], ["P", "4a", 0.0361, 0.2283, 0.8694], ["O", "4a", 0.0919, 0.1176, 0.9435], ["O", "4a", 0.1834, 0.3645, 0.8849], ["O", "4a", 0.252, 0.7557, 0.6466], ["N", "4a", 0.131, 0.6928, 0.1411], ["N", "4a", 0.1425, 0.9152, 0.1064], ["H", "4a", -0.013, 0.0852, 0.5392], ["H", "4a", 0.0193, 0.4846, 0.122], ["H", "4a", 0.007, 0.3696, 0.5811], ["H", "4a", 0.1399, 0.0765, 0.2856], ["H", "4a", 0.1246, 0.1688, 0.7849], ["H", "4a", 0.1791, 0.326, 0.3186], ["H", "4a", 0.1867, 0.5223, 0.2283]], "relaxed_in": "r²SCAN+rVV10", "starting_structure": "a measured one from the Crystallography Open Database"}, "values": {"electron_mass_mₑ": 5.1, "electron_masses_by_direction_mₑ": {"along a": 3.9, "along b": 5.1, "along c": 7.8}, "electron_density_of_states_mass_mₑ": 7.2, "effective_density_of_conduction_states_at_300_K_per_cm3": 4.9e+20, "conduction_bottom_at": "near k = (0.4, 0, 0)", "distance_to_the_next_conduction_band_eV": 0.0, "hole_mass_mₑ": 6.6, "hole_masses_by_direction_mₑ": {"along a": 2.3, "along c": "over 50", "along b": "over 50"}, "hole_density_of_states_mass_mₑ": 13, "effective_density_of_valence_states_at_300_K_per_cm3": 1.2e+21, "valence_top_at": "near k = (0.4, 0, 0)", "distance_to_the_next_valence_band_eV": 0.0}, "ground_state": {"method": "r²SCAN+rVV10", "program": "dft", "energy_above_hull_meV_per_atom": 167, "magnetic_order": "none"}, "notes_on_the_results": {"notes": ["Holes, whose edge lies at a point near k = (0.4, 0, 0): 2.29 mₑ along a, 94 along c and 120 along b, with a harmonic mean of 6.58. Their density-of-states mass, with all bands and valleys, is 13.3 mₑ. At the edge's own wavevector, the next band lies 0.02 eV lower. Among the states within 0.1 eV of the edge, that vertical distance falls to zero."], "on_the_method": {"known_error": "We have no test on bands as narrow as its electrons' and holes', whose masses depend strongly on the functional, and whose real carriers often hop as small polarons."}}, "run_times": {"this_property": ["r²SCAN+rVV10 single point with band energies, 7 runs (72 atoms, 16 k-points): from 13 s (bands at 2 k-points) to 3.9 min (bands at 320 k-points) on 16 vCPUs (AMD EPYC), summing to 16 min.", "BoltzTraP2, band interpolation and Boltzmann transport (72 atoms, 14 bands, 528 irreducible k-points): 9 s on 4 vCPUs (AMD EPYC).", "Together these used 4.4 vCPU-hours."]}}